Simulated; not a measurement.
{"formula": "BaZnOS", "space_group": "Cmcm", "property": "band gap under pressure", "method": {"name": "r²SCAN, from cells of slightly less and more volume with the shape and atoms relaxed, at 0 K", "program": "dft", "known_error": "In our tests of r²SCAN on nine mostly stiff crystals without moments, the gap's dE/d ln V was on average 1.0 eV from the measured one and its dE/dP 7 meV per GPa, though a soft crystal's error per GPa can be many times that."}, "notes": ["The remaining notes are on the crystal's structure and ground state.", "The gap in r²SCAN is typically 20 to 30% too narrow, by our tests."], "values": {"gap_slope_with_pressure_meV_per_GPa": -24.3, "gap_slope_with_log_volume_eV": 1.62, "least_direct_gap_slope_with_log_volume_eV": -3.88, "hydrostatic_bulk_modulus_GPa": 66.5}, "structure": {"cell": {"a": 3.955, "b": 12.904, "c": 6.125}, "sites": [["Ba", "4c", 0, 0.3926, 0.25], ["Zn", "4c", 0, 0.0971, 0.25], ["O", "4a", 0, 0, 0], ["S", "4c", 0, 0.6918, 0.25]], "relaxed_in": "r²SCAN", "starting_structure": "a measured one from the Crystallography Open Database"}, "ground_state": {"method": "r²SCAN", "program": "dft", "energy_above_hull_meV_per_atom": 0, "band_gap_eV": 2.69, "magnetic_order": "none"}, "notes_on_the_results": {"notes": ["With 2% less and more volume (steps of 0.02 in ln V), and the shape and atoms relaxed, the pressure changes by +1.39 and −1.27 GPa, which is a bulk modulus of 66.5 GPa. Each 1% of volume changes a by 0.27%, b by 0.41% and c by 0.32%.", "The r²SCAN gap changes by −34 meV when squeezed and by +31 meV when stretched, so dE/d ln V is 1.62 eV and dE/dP is −24.3 meV per GPa.", "The least direct gap changes by +79 meV when squeezed and by −76 meV when stretched, so its dE/d ln V is −3.88 eV and its dE/dP is 58.4 meV per GPa."]}, "run_times": {"this_property": ["r²SCAN relaxation in a fixed cell, 6 runs (8 atoms, 240 k-points): from 5 s (1 step) to 30 s (5 steps) on 16 vCPUs (AMD EPYC), summing to 91 s.", "r²SCAN single point with band energies, 3 runs (8 atoms, bands at 49 k-points): from 5 s (72 k-points) to 8 s (60 k-points) on 4 vCPUs, summing to 21 s.", "Together these used 26 vCPU-minutes."]}}